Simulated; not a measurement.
{"formula": "Zr2TiNb", "space_group": "P4/mmm", "property": "magnetocrystalline anisotropy and orbital moments", "method": {"name": "r²SCAN with spin–orbit coupling, in the projected form, by second variation, summed by tetrahedra", "program": "dft", "known_error": "On 20 ferromagnetic metals in our tests, given their measured structures and orders, it had the measured easy direction for 16 and the anisotropy constant within a factor of two for 10, but another order can reverse its sign. r²SCAN has no unique form for spins that can tilt. On 60 random magnets with small cells, in the DFT code but with smearing, older PAW data and coarser k-meshes, the spin–orbit part in its multicollinear form, which we trust less, differed from the projected form's by a median of 21%, and had the other sign for 6. In the projected form, second variation came within 10% of self-consistent runs for 56 of the 58 of those that had both."}, "notes": ["In the calculated order, spins are opposed in all of the Nb–Ti pairs at 3.38 Å and in all of the Nb–Nb pairs at 3.51 Å. The real crystal's pattern can be another.", "The anisotropy is for 0 K, and includes the dipolar energy. We haven't tested the orbital moments against measurements.", "The remaining notes are on the crystal's structure and ground state.", "r²SCAN can give a metal moments that are too large, or that the real one lacks, and can choose the wrong order."], "values": {"anisotropy_constant_MJ_per_m3": -0.085, "anisotropy_energy_meV_per_magnetic_atom": -0.022, "easy_plane_at_right_angles_to": "c", "direction_is_clear_of_the_k_point_error": true, "orbital_moments_μB": {"spins along c": {"Ti": -0.025, "Nb": -0.033}, "spins along a": {"Ti": -0.025, "Nb": -0.033}}}, "structure": {"cell": {"a": 3.512, "c": 6.763}, "sites": [["Zr", "2g", 0, 0, 0.2523], ["Ti", "1c", 0.5, 0.5, 0], ["Nb", "1d", 0.5, 0.5, 0.5]], "relaxed_in": "r²SCAN", "starting_structure": "a calculated one from the Alexandria database"}, "ground_state": {"method": "r²SCAN", "program": "dft", "energy_above_hull_meV_per_atom": 98, "magnetic_order": "antiferromagnetic"}, "notes_on_the_results": {"notes": ["Spin–orbit coupling is added to the collinear state by second variation. In r²SCAN the spin moments within atomic spheres are Ti ±1.39, Nb ±1.12 μB. The magnetic atoms are taken to be those of Ti and Nb.", "The spins lie in the plane at right angles to c. Along c they cost 0.0221 meV per magnetic atom more, so K = −0.085 MJ/m³, to within about 0.012 from the k-points and how they are summed.", "In meV per magnetic atom, the energy along a less that along c is made of −0.0201 from spin–orbit coupling in second variation with smearing, −0.0009 from removing the smearing and −0.0011 from the dipolar fields between the atoms (without a sample's shape). Half the change in each element's spin–orbit energy is Zr +0.0046, Ti −0.0021, Nb −0.0216. That splits what two elements cause together equally between them, and would add up to the first part if second order were exact.", "Orbital moments are means over a site's atoms, projected on orthogonalised (Löwdin) atomic orbitals, in second variation, and positive where parallel to the atom's spin.", "The dipolar part is summed over the spin density of the run without spin–orbit coupling. It leaves out each atom's field on itself, taking an atom to be all the points that lie nearest to it. With touching spheres as the atoms, it would be −0.0012 meV per magnetic atom, in place of −0.0011.", "In its projected form, r²SCAN sees the spin density only along the direction that is being tested, so a tilt of the spins away from that direction has no exchange field.", "The finest k-mesh has 1,728 points. The directions' energies are summed on it by tetrahedra, which have no smearing but converge more slowly with the k-mesh. The density, the spin and orbital moments and the elements' shares have a Gaussian smearing of 0.1 eV. The PAW data and the cutoff, of 396 eV, are the defaults of the DFT code."]}, "run_times": {"this_property": ["r²SCAN single point (8 atoms, 216 k-points, spin-polarised): 26 s on 4 vCPUs (Intel Xeon).", "NumPy and SciPy, dipolar sum over the spin density: 5 s on 4 vCPUs (Intel Xeon).", "r²SCAN single point with force-theorem magnetic anisotropy, continued from the converged state (8 atoms, 216 k-points, 1,728-point k-mesh for the non-self-consistent bands, spin-polarised): 3.5 min on 4 vCPUs (Intel Xeon).", "Together these used 16 vCPU-minutes."]}}